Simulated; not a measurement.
{"formula": "SrUO4", "space_group": "R-3m", "property": "effective masses", "method": {"name": "r²SCAN without spin–orbit coupling or phonons, as the bare bands' conductivity masses, averaged over each edge's carriers at 300 K", "program": "The DFT code and BoltzTraP2 26.3.1"}, "notes": ["A carrier's mass is the harmonic mean over directions.", "The distance to the next band is the least at one k-point, among the states within 0.1 eV of the edge.", "Values are capped at 50 mₑ. A heavier mass is only rough, and the interpolation's noise can make it far too light.", "In reality an actinide's 5f bands are much changed by spin–orbit coupling and by correlation, which are left out, so the figures for any edge that is made of them are only a rough guide.", "Coordinates of k are in the reciprocal axes of the conventional cell.", "The remaining notes are on the crystal's structure and ground state.", "Where empty 5f levels set the gap, that in r²SCAN can be far narrower than a hybrid functional's, and we haven't tested it against measurement.", "With spin–orbit coupling a gap in r²SCAN is usually too narrow, so it needn't be nearer the real one than the gap without."], "caution": "Some of these results are doubtful; see the notes after them.", "structure": {"cell": {"a": 3.921, "c": 18.556}, "sites": [["Sr", "3a", 0, 0, 0], ["U", "3b", 0, 0, 0.5], ["O", "6c", 0, 0, 0.1402], ["O", "6c", 0, 0, 0.3938]], "relaxed_in": "r²SCAN", "starting_structure": "a calculated one from the Materials Project"}, "values": {"electron_mass_mₑ": 4.1, "electron_masses_by_direction_mₑ": {"in the ab plane": 2.7, "along c": "over 50"}, "electron_density_of_states_mass_mₑ": 14, "effective_density_of_conduction_states_at_300_K_per_cm3": 1.3e+21, "conduction_bottom_at": "zone-boundary point k = (0.5, 0, 0.5)", "distance_to_the_next_conduction_band_eV": 0.12, "hole_mass_mₑ": 1.9, "hole_masses_by_direction_mₑ": {"in the ab plane": 1.5, "along c": 4.0}, "hole_density_of_states_mass_mₑ": 6.4, "effective_density_of_valence_states_at_300_K_per_cm3": 4e+20, "valence_top_at": "near k = (0.2, 0, 0.93)", "distance_to_the_next_valence_band_eV": 0.16}, "ground_state": {"method": "r²SCAN", "program": "dft", "energy_above_hull_meV_per_atom": 0, "magnetic_order": "none"}, "notes_on_the_results": {"notes": ["Electrons, whose edge lies at the zone-boundary point k = (0.5, 0, 0.5): 2.71 mₑ in the ab plane and 3800 along c, with a harmonic mean of 4.06. Their density-of-states mass, with all bands and valleys, is 13.9 mₑ. At the edge's own wavevector, the next band lies 0.21 eV higher. Among the states within 0.1 eV of the edge, that vertical distance falls to about 0.12 eV."], "on_the_method": {"known_error": "We have no test on bands as narrow as its electrons', whose masses depend strongly on the functional, and whose real carriers often hop as small polarons."}}, "run_times": {"this_property": ["r²SCAN single point with band energies, 6 runs (6 atoms, 108 k-points): from 4 s (bands at 88 k-points) to 12 s (bands at 284 k-points) on 4 vCPUs (AMD EPYC), summing to 45 s.", "BoltzTraP2, band interpolation and Boltzmann transport (6 atoms, 4 bands, 459 irreducible k-points): 12 s on 4 vCPUs (AMD EPYC).", "Together these used 3.8 vCPU-minutes."]}}